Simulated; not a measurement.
{"formula": "Sr2Au3Zn4In", "space_group": "P-4m2", "property": "optical response and colour of a metal", "method": {"name": "r²SCAN", "program": "dft", "known_error": "In our tests on 21 metals, its reflectance near 633 nm missed the measured one by 4 percentage points in the median, but by 19 to 28 in copper, TiN and AuAl₂, and in an earlier test by 38 in VN."}, "notes": ["The spectrum is that of independent particles, without local fields or spin–orbit coupling. The free electrons' damping isn't calculated, but taken as 0.1 eV. The transitions between bands are smeared by 0.1 eV, and their lifetimes, which would smooth peaks and dips, are left out.", "A reflectance is a flat surface's at normal incidence, and the colour is that of its mirror reflection in daylight. They and ε are means over polarisations. The film is free-standing and has that mean ε, and the sunlight is AM1.5G. The sphere is far smaller than the wavelength, and a value for a range is a mean over photon energy.", "r²SCAN puts the filled d bands of Au too high, so any transitions from them begin too low, in a true metal by some tenths of an eV.", "The lowest plasmon is taken as the first energy at which ε₁ rises through zero with an ε₂ under 2, or under 5 if that zero is sharp. The strongest peak of energy loss can lie far higher. Over 8 eV ε₁ often grazes zero, so the plasmon can be many eV wide, and another zero could have counted. Its energy hasn't been tested against measurement."], "values": {"unscreened_plasma_energy_of_free_electrons_eV": 5.14, "least_unscreened_plasma_energy_over_polarisations_eV": 3.24, "polarisation_of_plasmon_and_onset": "across c", "lowest_plasmon_eV": 9.89, "interband_onset_eV": null, "reflectance_percent": {"450 nm": 66, "550 nm": 72, "633 nm": 73, "650 nm": 73}, "permittivity_at_633_nm": {"ε1": -15, "ε2": 15}, "interband_ε2": {"0.5 eV": 63, "0.75 eV": 39, "1 eV": 37, "1.25 eV": 30, "1.5 eV": 25, "2 eV": 14, "3 eV": 5.7, "5 eV": 5.6}, "plasmonic_quality_−ε1/ε2_at_633_nm": 1.0, "colour_CIELAB": {"L*": 88, "a*": -1, "b*": 4, "C*": 5}, "sunlight_absorbed_by_an_opaque_piece_percent": 28, "daylight_through_a_10_nm_film_percent": 30, "width_of_hyperbolic_range_eV": 0.0, "absorption_of_a_small_sphere_in_water_um2_per_um3": {"400 to 700 nm": 23, "700 to 1350 nm": 4.1}, "mean_interband_ε2_from_800_to_2500_nm": 37}, "structure": {"cell": {"a": 4.391, "c": 11.221}, "sites": [["Sr", "2g", 0, 0.5, 0.2556], ["Au", "1a", 0, 0, 0], ["Au", "2g", 0, 0.5, 0.6293], ["Zn", "1c", 0.5, 0.5, 0.5], ["Zn", "1d", 0, 0, 0.5], ["Zn", "2g", 0, 0.5, 0.8593], ["In", "1b", 0.5, 0.5, 0]], "relaxed_in": "r²SCAN", "starting_structure": "a calculated one from the Alexandria database"}, "ground_state": {"method": "r²SCAN", "program": "dft", "energy_above_hull_meV_per_atom": 16, "magnetic_order": "none"}, "notes_on_the_results": {"notes": ["The free electrons' plasma energy is 5.14 eV (5.9 across c and 3.2 along c). The plasmon is given for light polarised across c, where the crystal conducts best. That polarisation's ε₁ first rises through zero at 4.62 eV, but with an ε₂ of 4.8 that is too damped to count as a plasmon. With such a loss a zero counts only if its width is under a fifth of its energy, and this one's width is more than that energy. The lowest zero that is sharp, or has little loss, is the plasmon at 9.89 eV. By axis, the lowest plasmons are: none under 8 eV (a zero at 4.62 eV is too damped) across c and 3.72 eV (a zero at 0.71 eV is too damped) along c.", "Up to 8 eV, the mean ε₂ of the transitions between bands has a local peak of 5.9 at 4.8 eV. For light polarised across c, the ε₂ of the transitions between bands is already over 1 at 0.3 eV, the lowest energy that is looked at, so no onset is given. A clear window, in which it stays under 1 just above the plasmon, is looked for only where the plasmon lies under 5 eV.", "At 633 nm, depending on the polarisation, it reflects 72% across c and 75% along c, a contrast of 3 points.", "Between 0.5 and 5 eV, a small sphere of it in water absorbs with its most prominent peak at 3.72 eV, where its cross-section for each volume is 88 μm² per μm³ and ε is −3.1 + 3.8i for the polarisation that absorbs most. The sphere's plasmon needs ε₁ near −3.5 and a small ε₂.", "From 3.73 eV to 4.15 eV, ε₁ is negative for one polarisation and positive for another, and that is the widest of several such stretches. But to count as hyperbolic it has to be larger in size than ε₂ in both, and no such range is 0.05 eV wide. Within that stretch it comes nearest at 3.88 eV, where ε is −1.9 + 3.7i across c and 1.2 + 4.9i along c."]}, "run_times": {"this_property": ["r²SCAN single point with independent-particle optics (10 atoms, 294 k-points, 147-point k-mesh for the optics, 146 bands, k·p interpolation between the k-points): 88 s on 4 vCPUs (AMD EPYC)."]}}